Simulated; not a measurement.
{"material": "amorphous Hf₈₄Zr₁₆ oxide", "nominal_atomic_percent": {"Hf": 28.0, "O": 66.67, "Zr": 5.33}, "how_its_cells_were_made": "The learned potential PET-MAD-S 1.6 cooled 6 melts of about 100 atoms (starting temperature 4200 to 4400 K) at 93 to 97 K/ps, with its pressure corrected to DFT's, to 45% of their starting temperature, and then to 300 K in a few ps. VASP, in r²SCAN+rVV10 without spin, then relaxed each glass's atoms and volume at 0 K. Springs kept the hot anions from pairing. So fast a quench leaves more disorder than a real glass has, and the composition may really crystallise or unmix.", "cells": 6, "density": {"method": "The volume that VASP's r²SCAN+rVV10 gave after the learned potential's quench.", "known_error": "It was 4% from the measured density (root mean square) in 45 oxide glasses and dense films.", "g_per_cm3": 8.85}, "thermal_conductivity": {"method": "Calculated by the harmonic theory of Allen and Feldman, in r²SCAN+rVV10 without spin, by our plane-wave PAW DFT code. That relaxed each cell's atoms again at its volume, to 0.003 eV/Å, and found its force constants by perturbation theory, at 500 eV and Γ. They were interpolated to 4×4×4 wavevectors, with the long-ranged forces of the Born charges. A mode's diffusivity sums its couplings to the others by the heat flux, and we gave that sum's delta function a Gaussian's standard deviation of 1.1 to 1.2 meV, which is four spacings of the lower half of the modes. The modes have Bose–Einstein statistics, and the structure is frozen at every temperature. Anharmonicity, the long free paths of sound waves, any electrons' heat and a film's interfaces are left out.", "known_error": "It usually reads low, and it failed its check on films. For about 55 bulk oxide glasses at room temperature, it gave a median 0.8 of the measured value, and 0.65 to 1.1 for eight in ten. About a quarter of those were measured as diffusivities, which we multiplied by our own heat capacities. For 19 oxide and nitride films the median was 0.8 too, but that range was 0.5 to 1.6, and it predicted the changes between one laboratory's films no better than assuming none. In–Zn and In–Ga–Zn oxides read 0.45 to 0.75, and no oxide of Hf or Zr could be checked. Other temperatures are nearly unchecked, and the cold values can be much lower still, as Si₃N₄'s was at 100 K.", "numerical_tests": "In tests on three to fourteen oxide cells each, other k-points, a higher cutoff or HSE06 moved the value at 300 K by under 2%. Twice the atoms moved Al₂O₃'s by 2%, and SiO₂'s by −1 ± 8%. VASP's force constants, with our own sum, agreed within 3% in two cells.", "cautions": ["Some of these results are doubtful; see the notes after them."], "at_300_k_w_per_m_k": 0.877, "its_standard_error_over_the_cells": 0.01, "by_cell_at_300_k_w_per_m_k": {"1": 0.859, "2": 0.879, "3": 0.874, "4": 0.905, "5": 0.83, "6": 0.917}, "thermal_diffusivity_at_300_k_mm2_per_s": 0.344, "by_temperature_w_per_m_k": {"100 K": 0.426, "150 K": 0.592, "200 K": 0.719, "250 K": 0.812, "300 K": 0.877, "400 K": 0.96, "500 K": 1.01, "600 K": 1.03}, "notes_on_the_results": {"cautions": ["In cell 3, some interpolated modes away from Γ are imaginary, and are left out."]}}, "minimum_thermal_conductivity": {"method": "Cahill and Pohl's formula, for comparison, with the speeds of sound from Voigt's averages of VASP's r²SCAN+rVV10 elastic constants. For those a learned potential proposed how the ions follow a strain.", "known_error": "For about 75 oxides and nitrides, the value at 300 K was a median 1.0 times the measured one, and 0.7 to 1.6 for eight in ten. Such cells' Young's moduli average about a fifth under the measured ones, so the speeds are probably a tenth low.", "longitudinal_and_transverse_speeds_km_per_s": [4.92, 2.52], "at_300_k_w_per_m_k": 0.93, "at_high_temperature_w_per_m_k": 1.0}, "thermodynamics": {"method": "Our harmonic sums over the same r²SCAN+rVV10 modes of our DFT code, at constant volume.", "known_error": "They weren't checked against measurements. They leave out anharmonicity, expansion, the glass transition and the configurational entropy.", "heat_capacity_j_per_g_k": {"100 K": 0.12, "150 K": 0.18, "200 K": 0.227, "250 K": 0.263, "300 K": 0.289, "400 K": 0.322, "500 K": 0.34, "600 K": 0.351}, "vibrational_entropy_at_300_k_j_per_k_and_mole_of_atoms": 20.1, "zero_point_energy_mev_per_atom": 67.7}, "vibrations": {"method": "Our sums over the same harmonic r²SCAN+rVV10 modes and Allen–Feldman diffusivities of our DFT code, with the cells pooled. A participation ratio is 1 where all atoms share a mode's energy equally.", "known_error": "They weren't checked against measurements. In four cells of various glasses, VASP's wavenumbers agreed within about 5 cm⁻¹ (root mean square). So small a cell describes the lowest band poorly, and overstates a localised mode's participation ratio.", "columns": ["per cent of the modes", "their mean diffusivity in mm²/s", "per cent of the conductivity at 300 K", "their mean participation ratio at Γ", "per cent of the infrared intensity at Γ, by the Born charges of every cell"], "by_wavenumber_per_cm": {"0 to 50": [1.8, 0.825, 5.8, 0.18, 0.2], "50 to 100": [7.7, 0.485, 14.2, 0.24, 0.8], "100 to 150": [10.1, 0.399, 15.0, 0.26, 1.3], "150 to 200": [8.9, 0.35, 11.3, 0.32, 3.1], "200 to 250": [8.1, 0.266, 7.5, 0.35, 6.9], "250 to 300": [7.5, 0.276, 6.9, 0.36, 13.9], "300 to 350": [6.9, 0.315, 6.8, 0.35, 15.6], "350 to 400": [6.9, 0.324, 6.6, 0.35, 12.6], "400 to 450": [6.9, 0.33, 6.3, 0.35, 12.6], "450 to 500": [7.0, 0.31, 5.5, 0.34, 10.8], "500 to 550": [6.7, 0.301, 4.7, 0.32, 7.8], "550 to 600": [6.0, 0.276, 3.5, 0.29, 5.7], "600 to 650": [4.1, 0.263, 2.1, 0.26, 3.0], "650 to 700": [3.4, 0.285, 1.7, 0.29, 1.8], "700 to 750": [3.5, 0.257, 1.4, 0.25, 1.7], "750 to 800": [2.9, 0.183, 0.7, 0.16, 1.4], "800 to 850": [1.5, 0.084, 0.2, 0.08, 0.9], "850 to 900": [0.1, 0.02, 0.0, 0.05, 0.1]}}, "dielectric_response": {"method": "Perturbation theory in r²SCAN+rVV10 by our DFT code, on a shifted 2×2×2 mesh, with the ions' part from the harmonic modes at Γ. One soft mode can dominate that part in a cell, so these are medians over every cell.", "known_error": "These weren't themselves checked against measurements. In 356 oxide cells both constants were a median 2% above those of a method in VASP, whose static constant erred by about 25% against measured oxides. That one was 1.6 to 1.8 times too high for five of nine films with much La or Zr, and only 0.4 to 0.6 of the four highest measured constants, those of Nb₂O₅, SrTa₂O₆, LaLuO₃ and a bismuth borate.", "electronic_dielectric_constant": 4.46, "static_dielectric_constant": 22.0, "mean_born_charges_e": {"Hf": 5.04, "O": -2.52, "Zr": 5.04}}, "run_times": ["r²SCAN+rVV10 relaxation, perturbation theory with a field and Allen–Feldman sums in our DFT code, 6 runs (99 to 102 atoms): 713 to 983 s each on 16 vCPUs (AMD EPYC)."]}